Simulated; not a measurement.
{"formula": "GaSe2", "space_group": "P1", "property": "point defect", "of": {"defect": "F on Se's site", "site": ["Se", "1a", 0.4014, 0.4863, 0.4292]}, "method": {"name": "r²SCAN+rVV10 supercell at one k-point, searched from several starting structures in PBEsol, corrected for its size, and set against HSE06's band edges", "program": "VASP 6.6.1, with our DFT code for the band edges and the permittivity, and pydefect 0.10.1 for the correction"}, "notes": ["Charges from +1 to −1 were calculated, in a supercell of 48 atoms whose images lie 10.6 Å apart. There, at one mean-value k-point, away from Γ, VASP relaxed twelve defect structures with PBEsol, and then, with r²SCAN+rVV10, the best at each charge that the defect held. A relaxation stops, often at its first step in the second functional, once it is predicted to gain under 4 meV more in the first or 8 meV in the second, and that gain is counted. One that runs out of steps may have up to 50 meV left. The size correction (after Kumagai and Oba) uses a static permittivity of 8.3 to 17.6 by axis. Of three sites it is on the one that is lowest at a charge of +1, by 0.05 and 0.34 eV in PBEsol. Its other charges were started only there, and on another site its levels may differ. Of the four sites that Se has, only three were calculated.", "Only the nearest neighbours are listed, so longer bonds may be left out."], "caution": "Some of these results are doubtful; see the notes after them.", "structure": {"cell": {"a": 3.849, "b": 6.041, "c": 6.901, "alpha": 69.54, "beta": 87.06, "gamma": 81.91}, "sites": [["Ga", "1a", 0, 0, 0], ["Ga", "1a", 0.324, 0.582, 0.739], ["Se", "1a", 0.1234, 0.9949, 0.6667], ["Se", "1a", 0.4014, 0.4863, 0.4292], ["Se", "1a", 0.4973, 0.8919, 0.2387], ["Se", "1a", 0.8427, 0.4184, 0.9709]], "relaxed_in": "r²SCAN+rVV10", "starting_structure": "a calculated one from the Alexandria database"}, "values": {"host_band_gap_eV": 1.6, "stable_charges": null, "transition_levels": [{"charges": "0/-1", "above_valence_band_eV": null, "below_conduction_band_eV": null}], "formation_energy_with_fermi_level_at_valence_band_top_eV": {"0": null, "-1": 1.13}, "formation_energy_with_fermi_level_in_mid_gap_eV": null, "growth_for_these_energies": {"favours_the_defect": "most", "chemical_potentials_from_elements_at_0_K_eV": {"F": -3.35, "Se": 0.0}, "in_equilibrium_with": ["the phases into which the crystal would decompose, in its place", "elemental Se", "solid Ga₂Se₃ from the Materials Project", "solid GaF₃ from the Materials Project"]}}, "ground_state": {"method": "r²SCAN+rVV10", "program": "our DFT code", "energy_above_hull_meV_per_atom": 82, "magnetic_order": "none"}, "notes_on_the_results": {"notes": ["Aligned by the mean electrostatic potential, HSE06's valence-band top lies 0.31 eV below r²SCAN+rVV10's, and its conduction-band bottom 0.25 eV above r²SCAN+rVV10's, whose gap is 1.04 eV with the supercell's settings. Unless it is said below, a deep level stays put while those edges move, so its depth changes by that edge's shift.", "At a charge of −1, it has 1 Ga at 1.78 Å, where Se had 1 Ga at 2.40 Å and 1 Se at 2.41 Å (of which 1 Se is now 2.82 Å away), and lies 1.0 Å off the site.", "These energies put the crystal 82 meV per atom above its competing phases of other formulas, so it is taken as level with them, which narrows the chemical potentials' range or fixes them.", "By a count of its electrons it could be a donor, but no run at a positive charge gave a state that is counted. r²SCAN's valence band lies above HSE06's, and may cover a donor level. So any level near that band may be wrong, and a positive charge may be stable. The hole at a charge of 0 may then be deep, so that charge's energy and levels aren't settled. That charge may be the lowest in mid-gap, so the energy there isn't settled.", "These numbers aren't settled, and are only for information. The charges that came out stable are 0 and −1. With the Fermi level at the valence-band top, the formation energy came out at 0.99 eV at a charge of 0. Counted from the valence-band top, the runs put the level (0/−1) at 0.14 eV. In mid-gap the formation energy came out at 0.33 eV.", "F₂ is taken as no richer than at 1000 K and 1 bar, and all else is at 0 K. With the Fermi level less than 0.47 eV below the conduction-band bottom its energy is below zero, so it would form until it had pushed the Fermi level back. No growth is in equilibrium with so unstable a crystal. Its own atoms' chemical potentials are on average 0.08 eV higher than those that are used, and one element's may be many times that, which would shift the formation energies, but not the levels.", "The remaining notes are on the crystal's structure and ground state.", "At its size, the gap in r²SCAN+rVV10 is typically 20 to 40% too narrow, by our tests, and can be under half the real one."], "on_the_method": {"known_error": "Twenty donors' levels were 0.15 eV from measured ones on average, but the seven deeper than 0.1 eV were 0.4 off and the worst 1.4; formation energies were 0.5 eV off for Schottky and Frenkel pairs, nearly all in halides, and a like calculation of neutral oxygen vacancies was 0.8 eV off."}}, "run_times": {"this_property": ["Our DFT code, r²SCAN single point, 2 runs (6 atoms): 13 s (72 k-points) and 30 s (280 k-points) on 4 vCPUs (AMD EPYC).", "Our DFT code, r²SCAN single point with band energies, 3 runs (6 atoms, 72 k-points): from 17 s (bands at 75 k-points) to 27 s (bands at 216 k-points) on 4 vCPUs (AMD EPYC), summing to 66 s.", "Our DFT code, HSE06 single point with band energies (6 atoms, 112 k-points, bands at 4 k-points): 2.2 min on 16 vCPUs (AMD EPYC).", "Our DFT code, r²SCAN single point with band energies (6 atoms, 144 k-points, bands at 4 k-points): 24 s on 4 vCPUs (Intel Xeon).", "Our DFT code, r²SCAN DFPT Γ-point phonons, permittivity and Born charges with their ground state (6 atoms, 160 k-points, 576-point k-mesh for the density and further k-points of its own for the field's response): 1.9 min on 16 vCPUs (AMD EPYC).", "pydefect, finite-size charge corrections, 11 runs: 2 s each on 4 vCPUs, summing to 22 s.", "Its runs, timed or not, include those on the perfect crystal, and any on an element, but not those behind its hull of competing phases."]}}